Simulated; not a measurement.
{"formula": "Ba6Ge2NF", "space_group": "P2_1/c", "property": "effective masses", "method": {"name": "r²SCAN+rVV10 without spin–orbit coupling or phonons, as the bare bands' conductivity masses, averaged over each edge's carriers at 300 K", "program": "The DFT code and BoltzTraP2 26.3.1", "known_error": "In our tests against HSE06 with spin–orbit coupling, r²SCAN's mean masses were 8% off for the electrons of 12 semiconductors and 13% off for the holes of nine, which were mostly too light."}, "notes": ["A carrier's mass is the harmonic mean over directions.", "The distance to the next band is the least at one k-point, among the states within 0.1 eV of the edge.", "Coordinates of k are in the reciprocal axes of the conventional cell."], "caution": "The crystal's structure or ground state is in some doubt; see the notes after the results.", "structure": {"cell": {"a": 7.577, "b": 7.711, "c": 13.216, "beta": 125.01}, "sites": [["Ba", "4e", 0.1605, 0.2179, 0.4588], ["Ba", "4e", 0.2384, 0.7038, 0.4569], ["Ba", "4e", 0.3227, 0.0188, 0.242], ["Ge", "4e", 0.2369, 0.0403, 0.7496], ["N", "2a", 0, 0, 0], ["F", "2d", 0.5, 0, 0.5]], "relaxed_in": "r²SCAN+rVV10", "starting_structure": "a calculated one from the Alexandria database"}, "values": {"electron_mass_mₑ": 0.63, "electron_masses_by_direction_mₑ": {"at 9° from the normal to the ab plane": 0.4, "along b": 0.6, "at 9° from a": 1.7}, "electron_density_of_states_mass_mₑ": 0.73, "effective_density_of_conduction_states_at_300_K_per_cm3": 1.6e+19, "conduction_bottom_at": "Γ", "distance_to_the_next_conduction_band_eV": 0.14, "hole_mass_mₑ": 0.82, "hole_masses_by_direction_mₑ": {"at 18° from a": 0.63, "at 18° from the normal to the ab plane": 0.92, "along b": 1.0}, "hole_density_of_states_mass_mₑ": 2.3, "effective_density_of_valence_states_at_300_K_per_cm3": 8.8e+19, "valence_top_at": "near k = (0.07, 0.13, 0.1)", "distance_to_the_next_valence_band_eV": 0.0}, "ground_state": {"method": "r²SCAN+rVV10", "program": "dft", "energy_above_hull_meV_per_atom": 0, "magnetic_order": "none"}, "notes_on_the_results": {"notes": ["The remaining notes are on the crystal's structure and ground state.", "At its size, the gap in r²SCAN+rVV10 is typically 20 to 40% too narrow, by our tests, and can be under half the real one."]}, "run_times": {"this_property": ["r²SCAN+rVV10 single point with band energies, 7 runs (20 atoms, 36 k-points): from 9 s (bands at 1 k-point) to 52 s (bands at 320 k-points) on 16 vCPUs (AMD EPYC), summing to 3.9 min.", "BoltzTraP2, band interpolation and Boltzmann transport (20 atoms, 10 bands, 725 irreducible k-points): 22 s on 4 vCPUs (AMD EPYC).", "Together these used 64 vCPU-minutes."]}}